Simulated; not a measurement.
{"formula": "Y2Ni3RuSi4", "space_group": "P-4m2", "property": "relaxed structure and formation energy", "method": {"name": "r²SCAN", "program": "dft", "known_error": "On alloys and other crystals with few anions or none in our tests, it missed measured formation enthalpies by 0.05 eV per atom and volumes by 1.5% on average. Its competing phases and elements may have used any of our builds. Put on one zero, their energies agreed within 0.13 meV per atom in nine of ten, but about one magnetic run in fifty ended in another state."}, "notes": ["A learned potential took the relaxation's first steps, and DFT finished it. No distortion of lower symmetry was looked for, except any that an order of spins or orbitals brings, so the crystal may be unstable against one.", "The hull is built from a list of measured and predicted phases of these elements, in the same method. Most of those were relaxed by a learned potential and then loosely by DFT, which in a few left the potential's cell as it was.", "In our tests the cohesive energies of 22 transition metals missed by 0.4 eV per atom on average, and a compound carries its elements' errors in proportion.", "The states at the Fermi level are averaged over about 0.1 eV.", "A label such as Ni1 counts that element's sites, in the structure's order.", "Our list of phases has no other structure of this formula, so none was compared."], "values": {"formation_energy_eV_per_atom": -0.899, "energy_above_hull_meV_per_atom": 0, "cohesive_energy_eV_per_atom": 5.62, "band_gap_eV": 0.0, "states_at_fermi_level_per_eV_per_atom": 0.32, "unenhanced_sommerfeld_coefficient_mJ_per_K2_per_mol_of_atoms": 0.76, "density_g_per_cm3": 6.27, "volume_Å3_per_atom": 15.03, "magnetic_order": "none", "dimensions_of_bonding": 3, "is_polar": false, "nearest_neighbours_Å": {"Ni–Si": 2.31, "Ru–Si": 2.36, "Y–Ni": 3.01}, "neighbours": {"Y": "6 Ni (4 at 3.01 and 2 at 3.18 Å), 8 Si (4 at 3.04 and 4 at 3.05 Å) and 2 Ru at 3.18 Å", "Ni1": "4 Si at 2.36 Å, 4 Ru at 2.79 Å and 4 Y at 3.18 Å", "Ni2": "5 Si (4 at 2.31 and 1 at 2.33 Å) and 4 Y at 3.01 Å", "Ru": "4 Si at 2.36 Å, 4 Ni at 2.79 Å and 4 Y at 3.18 Å", "Si1 and Si2": "4 Ni at 2.31 Å, 4 Si at 2.79 Å and 4 Y at 3.05 Å", "Si3": "3 Ni (1 at 2.33 and 2 at 2.36 Å), 2 Ru at 2.36 Å and 4 Y at 3.04 Å"}, "shortest_distances_of_other_pairs_Å": {"Ni–Ni": 3.68, "Y–Y": 3.95, "Ru–Ru": 3.95}, "lowest_mixture_of_other_formulas": [{"formula": "YNi2Si2", "space_group": "I4/mmm", "share_of_atoms": 0.75, "formation_energy_eV_per_atom": -0.873, "structure_is_from": "the Materials Project"}, {"formula": "YRu2Si2", "space_group": "I4/mmm", "share_of_atoms": 0.25, "formation_energy_eV_per_atom": -0.97, "structure_is_from": "the Materials Project"}], "energy_above_that_mixture_meV_per_atom": -2}, "structure": {"cell": {"a": 3.95, "c": 9.63}, "sites": [["Y", "2g", 0, 0.5, 0.2589], ["Ni", "1a", 0, 0, 0], ["Ni", "2g", 0, 0.5, 0.6243], ["Ru", "1b", 0.5, 0.5, 0], ["Si", "1c", 0.5, 0.5, 0.5], ["Si", "1d", 0, 0, 0.5], ["Si", "2g", 0, 0.5, 0.8662]], "relaxed_in": "r²SCAN", "before_relaxation": {"source": "a calculated one from the Alexandria database", "space_group": "P-4m2", "cell": {"a": 3.978, "c": 9.682}, "sites": [["Y", "2g", 0, 0.5, 0.2587], ["Ni", "1a", 0, 0, 0], ["Ni", "2g", 0, 0.5, 0.6246], ["Ru", "1b", 0.5, 0.5, 0], ["Si", "1c", 0.5, 0.5, 0.5], ["Si", "1d", 0, 0, 0.5], ["Si", "2g", 0, 0.5, 0.8655]]}}, "notes_on_the_results": {"notes": ["The formation energy is relative to hcp Y (ferromagnetic in r²SCAN, unlike the real metal; the moments lower that metal by about 40 meV per Y atom), ferromagnetic fcc Ni, hcp Ru and diamond Si.", "The relaxed crystal is itself among the listed phases, one from Alexandria.", "No lower state came from starting with parallel spins."]}, "run_times": {"relaxation_and_ground_state": ["The learned potential PET-OMat, first guess at the structure, which DFT may not use (10 atoms): 11 s on 4 vCPUs (AMD EPYC).", "r²SCAN single point, 5 runs (10 atoms): from 11 s (64 k-points, spin-polarised) to 20 s (256 k-points, spin-polarised, light settings) on 4 vCPUs (AMD EPYC), summing to 80 s.", "r²SCAN relaxation (10 atoms, 256 k-points, 5 steps): 24 s on 4 vCPUs (AMD EPYC).", "r²SCAN single point with band energies (10 atoms, 294 k-points, bands at 156 k-points): 11 s on 16 vCPUs (AMD EPYC).", "Together these used 11 vCPU-minutes."]}}